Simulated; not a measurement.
{"formula": "LiErO2", "space_group": "I4_1/amd", "property": "Seebeck coefficient against doping and temperature", "of": {"carriers": "electrons"}, "method": {"name": "Boltzmann equation at a constant relaxation time, on HSE06's bands without spin–orbit coupling, as our own script fitted them to its levels and r²SCAN's", "program": "Our DFT code and BoltzTraP2 26.3.1", "known_error": "In our only tests with gaps over 1 eV in r²SCAN, on three oxides and TiCoSb, whose gaps reach 2.2 eV, it fell short of all 14 measured coefficients, typically by a third. Those tests were with spin–orbit coupling."}, "notes": ["BoltzTraP2 interpolated the bands from 472 k-points that symmetry leaves distinct, and misses further points near the edges by about 2 meV.", "Each mass is that of one parabolic band with as many electrons and the same conductivity or Seebeck coefficient.", "The values without an axis are for grains of all orientations side by side.", "While one sign of carrier conducts, the coefficient depends on how the relaxation time changes with energy, and not on its length. The second set of values has scattering in proportion to the density of states, which in doped crystals missed measurements by more, nearly always falling short, and sometimes had the wrong sign.", "The highest power factor is sought among the dopings of 10¹⁷ to 10²¹ per cm³ that give the coefficient the carriers' own sign, and leave the Fermi level within 0.5 eV of the gap.", "Doping only moves the Fermi level in the static crystal's bands, which is crude at 10²¹ per cm³. Phonon drag and polarons are left out, and whether the crystal can be so doped or so heated isn't calculated.", "The remaining notes are on the crystal's structure and ground state.", "A real form can lie above another if it is made at high pressure or temperature. DFT can also misrank two forms, as r²SCAN puts rutile above anatase, and hcp Co above bcc.", "Er is calculated as trivalent, with its 4f electrons held in the core, so their moment and levels are left out. Its PAW file is pslibrary's, regenerated with an added f projector that was set by agreement with VASP.", "The gap in r²SCAN is usually too narrow, but the 4f levels that are left out, above all Pr's and Tb's, can really lie inside a wide gap, and make the real one narrower still."], "caution": "Some of these results are doubtful; see the notes after them.", "values": {"net_doping_per_cm3": [1e+18, 1e+19, 1e+20, 1e+21], "seebeck_coefficient_microvolt_per_K": {"300 K": [-394, -204, -64, null], "600 K": [-484, -289, -118, null], "900 K": [-539, -342, -160, null]}, "seebeck_coefficient_with_scattering_by_density_of_states_microvolt_per_K": {"300 K": [-345, -162, -41, null], "600 K": [-435, -242, -82, null], "900 K": [-488, -292, -116, null]}, "seebeck_coefficient_by_axis_microvolt_per_K": {"a": {"300 K": [-394, -204, -64, null], "600 K": [-484, -289, -118, null], "900 K": [-539, -342, -161, null]}, "c": {"300 K": [-393, -204, -64, null], "600 K": [-484, -289, -118, null], "900 K": [-538, -342, -160, null]}}, "conductivity_over_relaxation_time_1e18_per_ohm_m_s": {"300 K": [0.061, 0.61, 5.8, null], "600 K": [0.059, 0.59, 5.7, null], "900 K": [0.058, 0.57, 5.6, null]}, "conductivity_over_relaxation_time_by_axis_1e18_per_ohm_m_s": {"a": {"300 K": [0.052, 0.52, 5.0, null], "600 K": [0.051, 0.51, 4.9, null], "900 K": [0.049, 0.49, 4.8, null]}, "c": {"300 K": [0.079, 0.78, 7.4, null], "600 K": [0.076, 0.76, 7.3, null], "900 K": [0.074, 0.74, 7.2, null]}}, "fermi_level_above_the_conduction_band_bottom_eV": {"300 K": [-0.05, 0.02, 0.16, null], "600 K": [-0.16, -0.04, 0.15, null], "900 K": [-0.29, -0.11, 0.12, null]}, "conductivity_mass_in_electron_masses": {"300 K": [0.46, 0.46, 0.49, null], "600 K": [0.47, 0.48, 0.49, null], "900 K": [0.49, 0.49, 0.5, null]}, "seebeck_mass_in_electron_masses": {"300 K": [0.46, 0.46, 0.47, null], "600 K": [0.47, 0.47, 0.48, null], "900 K": [0.47, 0.47, 0.48, null]}, "highest_power_factor_over_relaxation_time_1e10_W_per_m_K2_s": {"300 K": 2.9, "600 K": 8.0, "900 K": 15}, "doping_at_that_power_factor_per_cm3": {"300 K": 3e+19, "600 K": 8e+19, "900 K": 2e+20}, "seebeck_coefficient_at_that_power_factor_microvolt_per_K": {"300 K": -130, "600 K": -130, "900 K": -128}, "gap_of_these_bands_eV": 5.95}, "structure": {"origin_choice": 2, "cell": {"a": 4.384, "c": 10.214}, "sites": [["Li", "4a", 0, 0.75, 0.125], ["Er", "4b", 0, 0.25, 0.375], ["O", "8e", 0, 0.25, 0.1525]], "relaxed_in": "r²SCAN", "starting_structure": "a measured one from the Crystallography Open Database"}, "ground_state": {"method": "r²SCAN", "program": "our DFT code", "energy_above_hull_meV_per_atom": 18, "magnetic_order_without_4f_moments": "none"}, "notes_on_the_results": {"notes": ["The bands are r²SCAN's, corrected by a fit to HSE06's own levels at 60 k-points. Near the edges the fit misses a point that is left out of it by about 4 meV, on average.", "The bands have a gap of 5.95 eV, against a gap of 5.03 eV in r²SCAN. The 4f electrons of Er are held in the core. That leaves out their moments, which would scatter the carriers, and their levels, which may lie in the gap and trap them.", "Within 0.3 eV of their bottom, the conduction bands have minima at Γ (one valley).", "These bands leave out spin–orbit coupling, which our DFT code can't give with the PAW files that we made to hold 4f in the core. It would change the coefficient wherever it splits or moves a band's edge. In VASP's r²SCAN, the bands have a gap of 4.99 eV with it, and a gap of 5.06 eV without.", "A null Seebeck coefficient at one doping is where the Fermi level would lie over 0.5 eV beyond the gap, which wasn't calculated.", "The remaining notes are on the crystal's structure and ground state.", "The crystal lies 18 meV per atom above another structure of this formula, one built by analogy with a form of LiDyO₂, in space group Pnma."]}, "run_times": {"this_property": ["Our DFT code, r²SCAN single point with band energies, 7 runs (8 atoms, 128 k-points): from 4 s (bands at 12 k-points) to 13 s (bands at 253 k-points) on 4 vCPUs (Intel Xeon), summing to 49 s.", "Gaussian-process model of a hybrid's correction to the bands, 3 runs: 2 to 3 s each on 4 vCPUs (Intel Xeon), summing to 8 s.", "Our DFT code, HSE06 single point with band energies, 2 runs (8 atoms, 75 k-points, light settings): 67 s (bands at 28 k-points) and 2.0 min (bands at 20 k-points) on 16 vCPUs.", "BoltzTraP2, band interpolation and Boltzmann transport (8 atoms, 9 bands, 472 irreducible k-points): 21 s on 4 vCPUs (Intel Xeon).", "BoltzTraP2, band interpolation and search for valleys (8 atoms, 9 bands, 472 irreducible k-points): 17 s on 4 vCPUs (Intel Xeon).", "Together these used 56 vCPU-minutes."]}}